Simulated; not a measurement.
{"formula": "Pb3GeO5", "space_group": "P2_1", "property": "point defect", "of": {"defect": "V on Ge's site"}, "method": {"name": "r²SCAN supercell at one k-point, searched from several starting structures in PBEsol, corrected for its size, and set against HSE06's band edges", "program": "VASP 6.6.1, with our DFT code for the band edges and the permittivity, and pydefect 0.10.1 for the correction", "known_error": "Twenty-nine levels of Ti to Cu, nearly all in tetrahedral semiconductors, were 0.2 eV from measured ones on average, but both in gaps of over 3.5 eV were 0.8 too high; formation energies were 0.5 eV off for Schottky and Frenkel pairs, nearly all in halides, and a like calculation of neutral oxygen vacancies was 0.8 eV off."}, "notes": ["Charges from +1 to −1 were calculated, in a supercell of 72 atoms whose images lie 11.1 Å apart. There, at one mean-value k-point, away from Γ, VASP relaxed 14 defect structures with PBEsol, and then, with r²SCAN, the best at each charge that the defect held. A relaxation stops, often at its first step in the second functional, once it is predicted to gain under 4 meV more in the first or 8 meV in the second, and that gain is counted. One that runs out of steps may have up to 50 meV left. The size correction (after Kumagai and Oba) uses a static permittivity of 12 to 28 by axis.", "Where V has a partly filled d or f shell, its levels are less sure, since r²SCAN misplaces such a shell.", "Only the nearest neighbours are listed, so longer bonds may be left out. In such a compound of Pb, HSE06's gap may be too wide as well as too narrow, and the levels' depths err with it. The edges' error also passes into the formation energies of charged states, and of those with a shallow or localised carrier.", "The remaining notes are on the crystal's structure and ground state.", "The gap in r²SCAN is typically 20 to 30% too narrow, by our tests.", "With spin–orbit coupling a gap in r²SCAN is usually too narrow, so it needn't be nearer the real one than the gap without."], "caution": "Some of these results are doubtful; see the notes after them.", "values": {"host_band_gap_eV": 3.31, "stable_charges": [1, 0], "further_charges_may_be_stable": true, "transition_levels": [{"charges": "+1/0", "above_valence_band_eV": 2.39, "below_conduction_band_eV": 0.92, "kind": "electron localised at the defect"}], "formation_energy_with_fermi_level_at_valence_band_top_eV": {"+1": -1.98, "0": 0.4, "-1": 3.98}, "formation_energy_with_fermi_level_in_mid_gap_eV": -0.33, "growth_for_these_energies": {"favours_the_defect": "most", "chemical_potentials_from_elements_at_0_K_eV": {"V": -3.65, "Ge": -0.8}, "in_equilibrium_with": ["elemental Pb", "solid PbO from the Materials Project", "solid Pb₅GeV₂O₁₂ from the Materials Project"]}, "unpaired_electrons": {"+1": 0, "0": 1}, "capture_of_a_carrier": {"charge_before": 0, "captures": "hole", "zero_phonon_line_eV": 2.39, "relaxation_energy_eV": 0.82, "mean_phonon_energy_meV": 74, "huang_rhys_factor": null, "classical_barrier_to_nonradiative_capture_eV": 0.75, "emission_peak_if_radiative_eV": 1.57, "emission_width_at_300_K_eV": 0.61}}, "structure": {"cell": {"a": 5.314, "b": 10.552, "c": 5.543, "beta": 93.17}, "sites": [["Pb", "2a", 0.0058, 0, 0.019], ["Pb", "2a", 0.0146, 0.7332, 0.4953], ["Pb", "2a", 0.476, 0.2487, 0.0526], ["Ge", "2a", 0.4758, 0.0082, 0.5536], ["O", "2a", 0.1248, 0.6936, 0.8933], ["O", "2a", 0.2, 0.5434, 0.4029], ["O", "2a", 0.3332, 0.0691, 0.8109], ["O", "2a", 0.3296, 0.0904, 0.3058], ["O", "2a", 0.4265, 0.8446, 0.5323]], "relaxed_in": "r²SCAN", "starting_structure": "a measured one from the Crystallography Open Database"}, "ground_state": {"method": "r²SCAN", "program": "our DFT code", "energy_above_hull_meV_per_atom": 0, "magnetic_order": "none"}, "notes_on_the_results": {"notes": ["Aligned by the mean electrostatic potential, HSE06's valence-band top lies 0.41 eV below r²SCAN's, and its conduction-band bottom 0.14 eV above r²SCAN's, whose gap is 2.76 eV with the supercell's settings. These values leave out spin–orbit coupling, which narrows the ground state's gap by 0.17 eV. Unless it is said below, a deep level stays put while those edges move, so its depth changes by that edge's shift.", "At the level (+1/0) the electron is localised on a single V (one with 4 O neighbours). Its energy is taken from the orbital that it fills, in the distorted cell with that orbital empty, since r²SCAN would spread it out, and moves with the conduction-band bottom from r²SCAN to HSE06. It isn't known whether the defect can turn negative, since no starting structure put a second electron into the first one's distortion.", "At a charge of +1, it has 4 O at 1.70 to 1.74 Å, where Ge had 4 O at 1.76 Å. At a charge of 0 the defect has the localised electron. 76% of its orbital is on one V. The V's 4 bonds to O, of 1.70 to 1.74 Å, lengthen by 0.06 Å.", "At a charge of 0 the defect can capture a hole from the valence-band top, which frees 2.39 eV. The atoms then move, by 3.5 amu^½ Å in mass-weighted distance, and give 0.82 eV to phonons, so the emission peaks at 1.57 eV. Of that relaxation, 0.29 eV is the correction for the cell's size, mostly for the ions' polarisation beyond it. The motion and its forces are only those within the cell. By the forces that set off that motion, the phonons' mean energy is 74 meV, and so the Huang–Rhys factor is 11. That makes the band 0.58 eV wide at half its height in the cold, and 0.61 eV at 300 K. The two states' parabolas cross 0.75 eV up, which is the classical barrier to capture without light. Any error in HSE06's gap passes into these energies. Stiff modes rule the phonons' mean energy, and far softer ones the atoms' motion, so that Huang–Rhys factor can't be trusted. This isn't the light of a transition within V's own d or f shells, which wasn't calculated. The hole is taken from its band's edge, though by this method it first traps itself in this crystal, by 0.31 eV, which would lower the zero-phonon line by as much. In our tests in GaN, this method's emission peaks were 0.15 to 0.9 eV too low.", "O₂ is taken as no richer than at 1000 K and 1 bar, and all else is at 0 K. With the Fermi level less than 1.98 eV above the valence-band top its energy is below zero, so it would form until it had pushed the Fermi level back.", "The remaining notes are on the crystal's structure and ground state.", "Learned potentials relaxed some other structures of this formula and put them higher, and DFT didn't calculate them, so one may still be lower."]}, "run_times": {"this_property": ["Our DFT code, r²SCAN single point (18 atoms, 36 k-points): 20 s on 4 vCPUs (Intel Xeon 6975P-C).", "Our DFT code, HSE06 single point with band energies (18 atoms, 45 k-points, bands at 2 k-points): 2.7 min on 16 vCPUs (AMD EPYC).", "Our DFT code, r²SCAN single point with band energies (18 atoms, 64 k-points, bands at 4 k-points): 16 s on 4 vCPUs (AMD EPYC).", "Our DFT code, r²SCAN DFPT Γ-point phonons, permittivity and Born charges with their ground state (18 atoms, 48 k-points, further k-points of its own for the field's response): 83 s on 16 vCPUs (AMD EPYC).", "pydefect, finite-size charge corrections, 20 runs: 2 to 5 s each on 4 vCPUs, summing to 58 s.", "Its runs, timed or not, include those on the perfect crystal, and any on an element, but not those behind its hull of competing phases."]}}